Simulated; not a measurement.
{"formula": "Zn2I3Br", "space_group": "Pmm2", "property": "relaxed structure and formation energy", "method": {"name": "r²SCAN+rVV10", "program": "our DFT code", "known_error": "On layered crystals in our tests, it missed measured formation enthalpies by 0.08 eV per atom and volumes by 1.9% on average. Its competing phases and elements may have used any of our builds. Put on one zero, their energies agreed within 0.13 meV per atom in nine of ten, but about one magnetic run in fifty ended in another state."}, "notes": ["A learned potential took the relaxation's first steps, and DFT finished it. No distortion of lower symmetry was looked for, except any that an order of spins or orbitals brings, so the crystal may be unstable against one.", "The values with spin–orbit coupling rest on a further run, with no atom moved. All the others leave it out. In our tests on six compounds, our DFT code and VASP differed by 0.01 eV per atom on average in the coupling's effect on the formation energy.", "The hull is built from a list of measured and predicted phases of these elements, in the same method. Most of those were relaxed by a learned potential and then loosely by DFT, which in a few left the potential's cell as it was.", "A label such as Zn1 counts that element's sites, in the structure's order.", "The formation energy is relative to hcp Zn, solid I₂ and solid Br₂.", "Our list of phases has no other structure of this formula, so none was compared.", "The gap of a halide in r²SCAN+rVV10 is typically 25 to 35% too narrow, by our tests.", "With spin–orbit coupling a gap in r²SCAN+rVV10 is usually too narrow, so it needn't be nearer the real one than the gap without."], "structure": {"cell": {"a": 4.05, "b": 4.123, "c": 12.13}, "sites": [["Zn", "1a", 0, 0, 0], ["Zn", "1d", 0.5, 0.5, 0.4823], ["I", "1b", 0, 0.5, 0.3473], ["I", "1b", 0, 0.5, 0.8684], ["I", "1c", 0.5, 0, 0.6154], ["Br", "1c", 0.5, 0, 0.1148]], "relaxed_in": "r²SCAN+rVV10", "before_relaxation": {"source": "a calculated one from the Open Quantum Materials Database", "space_group": "Pmm2", "cell": {"a": 4.114, "b": 4.2, "c": 12.992}, "sites": [["Zn", "1a", 0, 0, 0], ["Zn", "1d", 0.5, 0.5, 0.4939], ["I", "1b", 0, 0.5, 0.3673], ["I", "1b", 0, 0.5, 0.877], ["I", "1c", 0.5, 0, 0.6191], ["Br", "1c", 0.5, 0, 0.109]]}}, "values": {"formation_energy_eV_per_atom": -0.746, "energy_above_hull_meV_per_atom": 11, "cohesive_energy_eV_per_atom": 2.28, "band_gap_eV": 2.67, "gap_is_direct": false, "least_direct_gap_eV": 2.68, "density_g_per_cm3": 4.85, "volume_Å3_per_atom": 33.76, "magnetic_order": "none", "formation_energy_with_spin_orbit_eV_per_atom": -0.734, "band_gap_with_spin_orbit_eV": 2.45, "least_direct_gap_with_spin_orbit_eV": 2.45, "dimensions_of_bonding": 2, "is_polar": true, "nearest_neighbours_Å": {"Zn–Br": 2.46, "Zn–I": 2.6}, "neighbours": {"Zn1": "2 Br at 2.46 Å and 2 I at 2.61 Å [ZnBr₂I₂ tetrahedron, angles 104 to 111°]", "Zn2": "4 I (2 at 2.60 and 2 at 2.62 Å) [ZnI₄ tetrahedron, angles 102 to 113°]", "I1": "2 Zn at 2.60 Å (102° apart)", "I2": "2 Zn at 2.61 Å (104° apart)", "I3": "2 Zn at 2.62 Å (104° apart)", "Br": "2 Zn at 2.46 Å (111° apart)"}, "lowest_mixture_of_other_formulas": [{"formula": "ZnI2", "space_group": "I4_1/acd", "share_of_atoms": 0.75, "formation_energy_eV_per_atom": -0.673, "structure_is_from": "the Materials Project"}, {"formula": "ZnBr2", "space_group": "I4_1/acd", "share_of_atoms": 0.25, "formation_energy_eV_per_atom": -1.011, "structure_is_from": "the Materials Project"}], "energy_above_that_mixture_meV_per_atom": 11}, "notes_on_the_results": {"notes": ["Through its 2 I and 2 Br, Zn1 shares corners with 4 Zn (Zn–Br/I–Zn 104 to 111°). Through its 4 I, Zn2 shares corners with 4 Zn (Zn–I–Zn 102 to 104°).", "The strongest bonds, judged by their lengths, form layers, and the shortest contact between those is I–Br at 4.04 Å.", "No moments survive from a start with parallel spins.", "The band gap is indirect, from a point near k = (0, 0.26, 0) to Γ. The least direct gap lies at Γ. Here k is in the reciprocal axes of the conventional cell."]}, "run_times": {"relaxation_and_ground_state": ["The learned potential PET-MAD, first guess at the structure, which DFT may not use (6 atoms): 12 s on 4 vCPUs (Intel Xeon).", "Our DFT code, r²SCAN+rVV10 single point, 2 runs (6 atoms): 6 s (32 k-points) and 16 s (50 k-points, spin-polarised) on 4 vCPUs (Intel Xeon).", "Our DFT code, r²SCAN+rVV10 relaxation (6 atoms, 50 k-points, 7 steps): 21 s on 4 vCPUs (Intel Xeon).", "Our DFT code, r²SCAN+rVV10 relaxation (6 atoms, 196 k-points, 2 steps): 11 s on 16 vCPUs (Intel Xeon).", "Our DFT code, r²SCAN+rVV10 single point with band energies, 3 runs (6 atoms, 50 k-points): from 9 s (bands at 6 k-points) to 19 s (bands at 91 k-points) on 4 vCPUs (Intel Xeon), summing to 39 s.", "Our DFT code, r²SCAN+rVV10+SOC single point with band energies (6 atoms, 32 k-points, bands at 12 k-points): 17 s on 4 vCPUs (Intel Xeon).", "Our DFT code, r²SCAN+rVV10+SOC single point with band energies (6 atoms, 32 k-points, with a search for the band edges over many further k-points): 8 s on 16 vCPUs (Intel Xeon).", "Together these used 12 vCPU-minutes."]}}